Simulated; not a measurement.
{"formula": "CaAgIn5", "space_group": "P4/mmm", "property": "electric field gradients and quadrupole couplings", "method": {"name": "r²SCAN", "program": "dft", "known_error": "In our tests on 74 crystals, 83 quadrupole couplings of various elements lay typically 10% from the measured ones, and within 25% four times in five, though small ones can be far off."}, "notes": ["The gradients are for atoms at rest. Vzz is the tensor's principal value of largest size. A coupling is the size of eQVzz/h, for the isotope's tabulated quadrupole moment Q (Stone, IAEA, INDC(NDS)-0833, 2021). A site's number counts its element's sites in the structure's order.", "Spin–orbit coupling is left out, which can move the gradients at and beside In. In our tests it moved some heavy elements' by next to nothing, and Bi's in Bi₂Se₃ by over half."], "caution": "Some of these results are doubtful; see the notes after them.", "values": {"sites": {"Ca": {"Vzz_1e21_V_per_m2": 0.11, "asymmetry": 0.0, "isotope": "43Ca", "quadrupole_coupling_size_MHz": 0.107, "highest_NQR_line_MHz": 0.023}, "Ag": {"Vzz_1e21_V_per_m2": 0.43, "asymmetry": 0.0}, "In1": {"Vzz_1e21_V_per_m2": 5.88, "asymmetry": 0.0, "Vzz_axis": "along c", "isotope": "115In", "quadrupole_coupling_size_MHz": 110, "highest_NQR_line_MHz": 18.3}, "In2": {"Vzz_1e21_V_per_m2": 11.5, "asymmetry": 0.16, "Vzz_axis": "at right angles to c", "isotope": "115In", "quadrupole_coupling_size_MHz": 214, "highest_NQR_line_MHz": 35.6}}}, "structure": {"cell": {"a": 4.834, "c": 7.504}, "sites": [["Ca", "1a", 0, 0, 0], ["Ag", "1b", 0, 0, 0.5], ["In", "1c", 0.5, 0.5, 0], ["In", "4i", 0, 0.5, 0.2919]], "relaxed_in": "r²SCAN", "starting_structure": "a calculated one from the Alexandria database"}, "ground_state": {"method": "r²SCAN", "program": "dft", "energy_above_hull_meV_per_atom": 26, "magnetic_order": "none"}, "notes_on_the_results": {"notes": ["By Löwdin's projections, In1's p orbital along the axis of Vzz holds 0.62 electrons, and the two across it 0.73 each on average; In2's p orbital along the axis of Vzz holds 0.53 electrons, and the two across it 0.74 each on average. These counts move charge from anions to cations, so they compare only between sites with like neighbours, and to about 0.03 electron. In our tests such counts followed large changes of a gradient, but not always those of about 10%.", "At Ca and Ag, a coarser mesh of k-points may change the gradient by up to a quarter, or by 0.04 × 10²¹ V/m² where it is small."]}, "run_times": {"this_property": ["r²SCAN single point with electric field gradients (7 atoms, 2,268 k-points): 12 s on 16 vCPUs (AMD EPYC).", "r²SCAN single point with electric field gradients (7 atoms, 1,210 k-points): 20 s on 4 vCPUs (AMD EPYC).", "r²SCAN single point (7 atoms, 500 k-points): 19 s on 4 vCPUs (AMD EPYC).", "Together these used 5.8 vCPU-minutes."]}}